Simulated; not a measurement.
{"formula": "Cu(SCN)2", "space_group": "P-1", "property": "dielectric response", "method": {"name": "r²SCAN+rVV10 finite displacements for the vibrations and the Born charges, by forces and Berry phases, and HSE06 perturbation theory for the electronic permittivity, at 0 K, in its magnetic order", "program": "dft", "known_error": "In our tests of this method on magnetic insulators in which HSE06 gave a value, most of them with a U, the electronic permittivity was typically 5% from the measured one (12 crystals, whose mean errors reached 10%), and the static one typically 7% (15, many measured at room temperature, whose mean errors reached 21%), but no tested crystal was made of layers or chains."}, "notes": ["Perturbation theory here doesn't take r²SCAN with spin, so the electronic permittivity is HSE06's, on the same structure.", "The indices and the reflectance, at normal incidence, hold well below the gap and above the vibrations, and the polarisability is by Clausius and Mossotti's relation. A single permittivity is a mean over directions, and the single index and the reflectance follow from the mean electronic permittivity. The principal indices are listed lowest first, and the birefringence is their spread.", "Tensors have x along a and y in the plane of a and b, and a Born tensor is that of the atom at its site's listed position, with a row for each direction of the field.", "The listed frequencies are harmonic, at Γ and transverse, with each degenerate set given once. Stability away from Γ wasn't calculated.", "The remaining notes are on the crystal's structure and ground state.", "Without a U, the gap in r²SCAN+rVV10 of a compound with moments on an open d shell can be several times too narrow.", "r²SCAN+rVV10 can choose the wrong magnetic order, or give one to a crystal that really has none."], "caution": "Some of these results are doubtful; see the notes after them.", "structure": {"cell": {"a": 3.829, "b": 5.47, "c": 6.006, "alpha": 79.43, "beta": 85.27, "gamma": 71.05}, "sites": [["Cu", "1a", 0, 0, 0], ["C", "2i", 0.2268, 0.513, 0.7868], ["N", "2i", 0.1621, 0.7196, 0.8379], ["S", "2i", 0.3232, 0.2249, 0.7145]], "relaxed_in": "r²SCAN+rVV10", "starting_structure": "a measured one from the Crystallography Open Database"}, "values": {"static_permittivity": 6.59, "electronic_permittivity": 4.36, "ionic_permittivity": 2.23, "refractive_index": 2.09, "principal_refractive_indices": [1.692, 1.875, 2.586], "birefringence": 0.894, "reflectance_below_the_gap": 0.124, "electronic_polarisability_Å3_per_formula_unit": 14.7, "static_permittivity_tensor": [[7.71, 0.95, 0.17], [0.95, 8.45, -0.95], [0.17, -0.95, 3.61]], "electronic_permittivity_tensor": [[3.67, 1.15, -0.43], [1.15, 6.21, -0.2], [-0.43, -0.2, 3.19]], "born_charges_e": [{"site": "Cu", "mean": 1.68, "tensor": [[1.92, 0.29, 0.07], [0.68, 2.22, -0.9], [-0.08, -0.21, 0.91]]}, {"site": "C", "mean": 1.08, "tensor": [[0.12, 0.78, 0.31], [0.45, 3.15, 0.79], [0.1, -0.05, -0.03]]}, {"site": "N", "mean": -1.16, "tensor": [[-0.53, -0.53, -0.27], [-0.37, -2.64, -0.44], [-0.07, 0.01, -0.29]]}, {"site": "S", "mean": -0.77, "tensor": [[-0.55, -0.39, -0.07], [-0.42, -1.62, 0.1], [0.01, 0.14, -0.14]]}], "infrared_active_frequencies_cm-1": [68, 171, 186, 252, 350, 434, 477, 845, 2159], "permittivity_that_each_adds": [1.2, 0.24, 0.59, 0.0, 0.09, 0.01, 0.0, 0.01, 0.09], "other_optical_frequencies_cm-1": [90, 152, 172, 176, 275, 435, 482, 849, 2156], "highest_polar_longitudinal_frequency_cm-1": 2204}, "ground_state": {"method": "r²SCAN+rVV10", "program": "dft", "energy_above_hull_meV_per_atom": 341, "magnetic_order": "antiferromagnetic"}, "notes_on_the_results": {"notes": ["Of the 2.23 that the ions add to the mean permittivity, 1.20 comes from the vibration at 68 cm⁻¹ (kinetic energy 50% Cu and 48% S), 0.59 from that at 186 cm⁻¹ (58% Cu, 19% N, 12% S and 11% C) and 0.24 from that at 171 cm⁻¹ (57% N, 21% Cu, 11% S and 11% C). The polar vibrations' mean frequency, weighted by what each adds and taken over inverse squares, is 89 cm⁻¹.", "The lowest optical vibration's kinetic energy is 50% Cu and 48% S, and the highest one's 59% C and 41% N.", "Where the gap without exact exchange is narrow or closed, as it is here, HSE06's electronic permittivity can be far off.", "The structure's symmetry forbids piezoelectricity.", "For comparison, the crystal was relaxed again and calculated wholly in PBEsol, with a U of 7 eV on Cu, without dispersion forces. Its volume there is 9.8% larger. That gives a mean electronic permittivity of 8.70 and a static one of 11.6, with the lowest vibration at 48 cm⁻¹. That relaxation, and any run in PBEsol with phonons or Berry phases, count in this record's times, but not in its values."]}, "run_times": {"this_property": ["r²SCAN+rVV10 finite-difference Γ-point phonons with their ground state (14 atoms, 112 k-points, spin-polarised): 77 min on 16 vCPUs (AMD EPYC).", "r²SCAN+rVV10 single point with Berry-phase polarisation, 22 runs (14 atoms, 210 k-points, spin-polarised): 78 s to 3.2 min each on 16 vCPUs, summing to 46 min.", "HSE06 single point (14 atoms, 36 k-points, spin-polarised): 34 s on 16 vCPUs (AMD EPYC).", "HSE06 DFPT permittivity and Born charges with their ground state (14 atoms, 36 k-points, 4×4×4 k-mesh for the field's response in a reduced basis, 144-point k-mesh for the sum of the electric susceptibility, 12-point k-mesh for the exact exchange in that response, spin-polarised): 38 min on 32 vCPUs (AMD EPYC).", "PBEsol+U single point, 4 runs (14 atoms, spin-polarised): from 13 s (24 k-points, light settings) to 20 s (36 k-points) on 4 vCPUs (AMD EPYC), summing to 61 s.", "PBEsol+U single point (14 atoms, 192 k-points, spin-polarised): 22 s on 16 vCPUs (AMD EPYC).", "PBEsol+U search for the lowest filling of the orbitals, 2 runs (14 atoms, 12 k-points, spin-polarised, light settings): 7 to 10 s each on 4 vCPUs (AMD EPYC).", "PBEsol+U relaxation, 3 runs (14 atoms, spin-polarised): from 16 s (168 k-points, 2 steps) to 41 s (96 k-points, 14 steps) on 16 vCPUs (AMD EPYC), summing to 80 s.", "PBEsol+U single point with band energies, 3 runs (14 atoms, 168 k-points, spin-polarised): from 13 s (bands at 29 k-points) to 24 s (bands at 246 k-points) on 16 vCPUs (AMD EPYC), summing to 52 s.", "PBEsol+U DFPT Γ-point phonons, permittivity and Born charges with their ground state (14 atoms, 168 k-points, 384-point k-mesh for the field's response in a reduced basis, 960-point k-mesh for the sum of the electric susceptibility, spin-polarised): 37 min on 16 vCPUs (AMD EPYC).", "Together these used 64 vCPU-hours."]}}